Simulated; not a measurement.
{"material": "amorphous SiO₂/largely crystalline HfO₂ with an oxide layer of 75% Be and 25% Ge", "family": "dipole layers between amorphous silica and largely crystalline hafnia", "design": {"dopant": "Be", "codopant": "Ge", "share": 25}, "added_cations_1e14_per_cm2": {"Be": 5.44, "Ge": 1.81}, "method": "Learned potentials made this structure. NEP89 quenched the two films, and PET-MAD relaxed them, and then, with every mass set to 25 u, melted the middle of the stack at 5000 K, held it at 3200 K for 4.5 ps, cooled it to 1400 K in 9 ps and then to 100 K, and relaxed it. r²SCAN at 500 eV (PAW, Γ point, dipole correction) then relaxed it for up to 12 steps, towards 0.12 eV/Å. Atoms tagged 0 stayed where the potentials put them, and those tagged 2 moved as one body. The undoped stacks' and crystalline oxides' values were calculated beforehand in the DFT code, with the same PAW files. A threshold shift is the vacuum step of a blank, which is the same stack with a layer of HfO₂, less this stack's.", "check_against_measurements": "This method missed its check: for six elements, differences between mean shifts were 0.32 V off, where 0.25 was allowed and predicting no change gives 0.44. That supports a large change's direction, and not its size. The other quantities are unchecked. No measured shift was compared for Be. No measured shift was compared for Ge.", "limits": "There is no silicon channel, gate metal or fixed charge, and the layer was put at the interface by hand. The potentials have no explicit long-range electrostatics. PET-MAD's energies favour large dipoles more than r²SCAN's do, so it probably exaggerates differences between layers. The slab's free faces can set its gap. The melt's height is fixed by an assumed volume for each oxide, which the added thickness mostly repeats.", "note": "This is one small glass. Its step scatters from glass to glass by 0.6 to 1.2 V, depending on the layer, so only the mean of many is a prediction. A state's shares are as the DFT code divides it among the atoms, and another division would give other shares.", "zero_of_the_shifts": "The blank only adds HfO₂ to HfO₂, which should shift nothing, yet its vacuum step lies 0.26 ± 0.05 V from that of the stack with no layer, for an unknown cause. So the zero of these shifts is unsure by about that much, and those from the blank were mostly more negative than the measured ones.", "threshold_shift_of_all_cells_V": {"mean": 0.095, "standard_error": 0.079, "cells": 124, "mean_from_the_stack_with_no_layer": 0.355}, "r2SCAN": {"vacuum_step_hafnia_less_silica_eV": -1.315, "slab_gap_eV": 3.825, "highest_filled_state_shares": {"O": 0.93, "Si": 0.0, "Hf": 0.07, "Ge": 0.0, "Be": 0.0}, "lowest_empty_state_shares": {"O": 0.39, "Si": 0.0, "Hf": 0.61, "Ge": 0.0, "Be": 0.0}, "threshold_shift_V": -0.312, "largest_force_left_eV_per_angstrom": 0.064, "dopants": {"Be": {"effective_coordination_number": 3.29, "oxygen_bond_angstrom": 1.591, "share_of_its_oxygens_on_Si": 0.61, "share_of_its_oxygens_on_Hf": 0.5}, "Ge": {"effective_coordination_number": 4.25, "oxygen_bond_angstrom": 1.788, "share_of_its_oxygens_on_Si": 0.56, "share_of_its_oxygens_on_Hf": 0.33}}, "Si_O_Si_bridges": 39, "oxygens_on_one_Si": 18, "O_O_bonds": 0}, "structure_from_the_learned_potentials": {"cell_angstrom": [10.5, 10.5, 28.0], "elements": "O O O Si O Si Si Si O O O O O O Si O Si Si O O O O O O Si O Si O O Si Si Si O Si O O O Si Si O O O O O O O O Si O O O Si O Si O O O O O O Si O Si O Si O Si O Si O Si O O O O O O O Hf O O O O O O Hf Hf Hf O Hf O Hf O O Hf O O O O O O O O O O Hf O O Hf O O O O Hf O Hf Hf O O O O Hf O Hf O O Hf O O O Hf Hf O O Hf Hf Hf Hf O Hf Hf O O Hf Ge Be O O Be Be Ge O O Be O Be O O O Be O O", "tags": "101000111111111001111000110001010101111100111011101011100000001001110000112112112122122211111222121211211222112211112222212112211111212222212221111111111111111111", "positions_angstrom": [[3.946, 8.337, 10.802], [4.009, 0.845, 5.77], [0.342, 10.137, 15.558], [4.506, 9.771, 5.885], [3.148, 3.468, 6.237], [2.521, 4.906, 6.833], [3.486, 4.901, 9.806], [8.363, 3.053, 9.024], [4.304, 0.29, 11.994], [9.158, 4.809, 15.342], [3.432, 5.721, 17.665], [8.982, 7.673, 12.055], [2.038, 4.874, 10.52], [0.153, 3.708, 12.039], [3.883, 3.962, 13.783], [4.399, 2.02, 8.13], [7.486, 9.611, 6.076], [5.336, 2.609, 9.326], [3.445, 1.353, 15.757], [2.728, 10.48, 9.918], [7.747, 10.075, 11.493], [7.993, 0.663, 5.935], [10.472, 0.589, 6.319], [8.596, 8.468, 5.662], [4.053, 9.948, 10.623], [6.544, 7.625, 11.235], [9.773, 7.464, 6.218], [3.448, 8.718, 5.173], [9.188, 4.302, 8.347], [1.263, 9.586, 14.326], [3.411, 1.947, 6.832], [4.075, 8.378, 14.442], [0.634, 7.739, 5.328], [9.959, 2.301, 11.58], [2.069, 1.305, 7.49], [0.491, 8.828, 13.111], [0.758, 6.281, 12.317], [7.914, 8.508, 11.168], [1.35, 4.796, 12.004], [6.749, 3.25, 8.778], [2.666, 6.396, 6.125], [0.243, 10.16, 8.715], [8.589, 8.561, 9.666], [4.244, 3.514, 10.085], [0.503, 1.421, 10.778], [9.349, 5.873, 6.145], [5.506, 9.926, 9.736], [0.103, 7.718, 12.003], [0.508, 8.185, 10.45], [8.902, 1.745, 8.213], [5.841, 1.729, 10.589], [9.834, 4.478, 6.858], [4.515, 5.891, 10.549], [7.722, 5.546, 15.441], [8.685, 2.753, 10.588], [1.863, 9.152, 7.014], [10.144, 7.732, 7.794], [6.03, 9.548, 5.303], [9.42, 3.087, 6.053], [0.948, 4.583, 7.007], [9.185, 1.55, 6.613], [3.348, 5.159, 8.191], [5.162, 7.335, 10.414], [7.209, 9.273, 7.639], [2.166, 7.961, 5.899], [3.659, 3.905, 15.415], [10.112, 8.623, 9.156], [4.674, 9.929, 14.415], [1.078, 0.036, 7.375], [4.611, 9.432, 7.482], [5.838, 8.989, 8.437], [5.655, 7.423, 8.825], [0.569, 5.971, 17.127], [3.539, 2.837, 17.736], [1.678, 4.291, 22.774], [9.373, 1.457, 12.848], [7.984, 6.784, 16.537], [4.117, 0.782, 22.824], [9.504, 0.609, 16.819], [6.103, 2.248, 17.041], [1.713, 2.544, 20.818], [3.069, 0.731, 19.018], [1.677, 0.791, 22.771], [6.93, 7.785, 22.775], [0.565, 0.672, 18.483], [5.555, 4.285, 21.301], [0.306, 4.287, 21.299], [8.223, 6.034, 22.399], [0.841, 4.195, 19.107], [7.305, 2.509, 18.712], [8.738, 2.575, 17.138], [1.705, 6.177, 18.686], [7.736, 9.521, 14.151], [4.12, 4.284, 22.825], [5.554, 0.783, 21.302], [9.367, 0.787, 22.827], [5.138, 4.815, 13.382], [1.715, 9.535, 20.817], [8.366, 7.888, 19.047], [9.37, 4.286, 22.824], [4.567, 7.402, 13.295], [3.368, 9.442, 17.301], [9.686, 2.538, 21.009], [2.47, 4.375, 13.1], [8.414, 0.736, 18.743], [8.221, 9.534, 22.4], [9.691, 9.539, 21.011], [4.438, 2.534, 21.011], [7.314, 9.535, 18.734], [5.855, 4.06, 19.072], [6.965, 6.036, 20.815], [9.689, 6.036, 21.005], [0.605, 7.911, 19.151], [4.976, 4.313, 17.176], [5.801, 7.898, 19.223], [10.082, 4.31, 17.059], [8.22, 2.536, 22.402], [4.439, 9.533, 21.009], [6.966, 9.53, 20.818], [6.929, 4.288, 22.771], [1.679, 7.784, 22.768], [4.51, 0.688, 17.527], [1.716, 6.032, 20.812], [7.056, 8.442, 15.626], [2.472, 8.532, 14.73], [4.44, 6.033, 21.008], [0.304, 0.789, 21.301], [5.838, 0.82, 19.169], [4.943, 7.784, 15.707], [8.548, 4.573, 18.52], [1.939, 9.458, 18.748], [1.806, 2.358, 18.66], [9.371, 7.784, 22.821], [8.405, 9.488, 16.849], [0.306, 7.785, 21.296], [5.558, 7.783, 21.302], [2.97, 6.033, 22.397], [2.969, 2.535, 22.4], [4.119, 7.783, 22.825], [7.442, 6.236, 18.723], [2.971, 9.532, 22.399], [6.963, 2.534, 20.818], [6.926, 0.784, 22.771], [4.474, 7.63, 17.728], [7.974, 0.695, 13.632], [7.404, 2.66, 16.026], [6.641, 1.414, 12.754], [6.969, 6.519, 14.344], [5.573, 6.259, 13.563], [6.932, 0.836, 11.294], [3.616, 0.787, 14.032], [8.115, 1.418, 15.245], [5.944, 9.535, 17.17], [2.781, 2.786, 16.181], [1.984, 0.384, 13.621], [1.334, 0.444, 10.092], [4.195, 2.352, 13.293], [6.762, 4.247, 15.86], [5.852, 6.096, 17.481], [5.159, 1.622, 12.12], [3.04, 7.762, 19.122], [1.152, 2.887, 16.745]]}, "structure_after_r2SCAN": {"cell_angstrom": [10.5, 10.5, 28.0], "elements": "O O O Si O Si Si Si O O O O O O Si O Si Si O O O O O O Si O Si O O Si Si Si O Si O O O Si Si O O O O O O O O Si O O O Si O Si O O O O O O Si O Si O Si O Si O Si O Si O O O O O O O Hf O O O O O O Hf Hf Hf O Hf O Hf O O Hf O O O O O O O O O O Hf O O Hf O O O O Hf O Hf Hf O O O O Hf O Hf O O Hf O O O Hf Hf O O Hf Hf Hf Hf O Hf Hf O O Hf Ge Be O O Be Be Ge O O Be O Be O O O Be O O", "tags": "101000111111111001111000110001010101111100111011101011100000001001110000112112112122122211111222121211211222112211112222212112211111212222212221111111111111111111", "positions_angstrom": [[3.966, 8.352, 10.793], [4.009, 0.845, 5.77], [0.558, 10.033, 15.525], [4.506, 9.771, 5.885], [3.148, 3.468, 6.237], [2.521, 4.906, 6.833], [3.501, 4.898, 9.798], [8.37, 3.057, 9.018], [4.39, 0.288, 11.972], [9.358, 4.71, 15.171], [3.626, 5.62, 17.538], [9.032, 7.668, 12.023], [2.048, 4.843, 10.494], [0.193, 3.701, 12.054], [3.984, 3.936, 13.68], [4.399, 2.02, 8.13], [7.486, 9.611, 6.076], [5.358, 2.62, 9.3], [3.626, 1.285, 15.62], [2.769, 10.499, 9.914], [7.803, 10.084, 11.453], [7.993, 0.663, 5.935], [10.472, 0.589, 6.319], [8.596, 8.468, 5.662], [4.091, 9.955, 10.604], [6.591, 7.624, 11.2], [9.773, 7.464, 6.218], [3.448, 8.718, 5.173], [9.188, 4.302, 8.347], [1.419, 9.51, 14.247], [3.411, 1.947, 6.832], [4.242, 8.311, 14.31], [0.634, 7.739, 5.328], [10.012, 2.315, 11.528], [2.069, 1.305, 7.49], [0.568, 8.797, 13.064], [0.794, 6.258, 12.293], [7.957, 8.506, 11.148], [1.394, 4.78, 11.989], [6.763, 3.263, 8.744], [2.666, 6.396, 6.125], [0.243, 10.16, 8.715], [8.615, 8.557, 9.648], [4.283, 3.525, 10.076], [0.568, 1.517, 10.66], [9.349, 5.873, 6.145], [5.534, 9.935, 9.726], [0.151, 7.694, 11.968], [0.549, 8.162, 10.417], [8.902, 1.745, 8.213], [5.898, 1.738, 10.548], [9.834, 4.478, 6.858], [4.507, 5.903, 10.544], [7.919, 5.44, 15.278], [8.707, 2.767, 10.578], [1.863, 9.152, 7.014], [10.144, 7.732, 7.794], [6.03, 9.548, 5.303], [9.42, 3.087, 6.053], [0.948, 4.583, 7.007], [9.185, 1.55, 6.613], [3.348, 5.159, 8.191], [5.181, 7.335, 10.423], [7.209, 9.273, 7.639], [2.166, 7.961, 5.899], [3.817, 3.855, 15.311], [10.134, 8.623, 9.148], [4.82, 9.862, 14.311], [1.078, 0.036, 7.375], [4.611, 9.432, 7.482], [5.838, 8.989, 8.437], [5.655, 7.423, 8.825], [0.762, 5.887, 16.955], [3.746, 2.747, 17.603], [1.887, 4.197, 22.607], [9.476, 1.385, 12.75], [8.184, 6.662, 16.392], [4.326, 0.688, 22.657], [9.664, 0.511, 16.702], [6.307, 2.156, 16.893], [1.922, 2.45, 20.65], [3.255, 0.628, 18.848], [1.886, 0.697, 22.604], [7.138, 7.691, 22.608], [0.735, 0.601, 18.389], [5.763, 4.191, 21.134], [0.515, 4.193, 21.132], [8.432, 5.94, 22.232], [1.032, 4.109, 18.943], [7.513, 2.431, 18.557], [8.945, 2.491, 16.981], [1.892, 6.084, 18.519], [7.845, 9.427, 14.007], [4.328, 4.19, 22.658], [5.763, 0.689, 21.135], [9.576, 0.692, 22.66], [5.248, 4.769, 13.267], [1.924, 9.441, 20.65], [8.556, 7.785, 18.894], [9.579, 4.192, 22.657], [4.742, 7.351, 13.15], [3.556, 9.345, 17.139], [9.895, 2.444, 20.842], [2.547, 4.382, 13.06], [8.591, 0.638, 18.58], [8.43, 9.439, 22.233], [9.9, 9.445, 20.844], [4.646, 2.439, 20.844], [7.502, 9.427, 18.574], [6.067, 3.978, 18.913], [7.173, 5.942, 20.648], [9.898, 5.942, 20.838], [0.796, 7.814, 18.989], [5.174, 4.219, 17.02], [5.997, 7.804, 19.054], [10.291, 4.217, 16.888], [8.428, 2.442, 22.234], [4.648, 9.438, 20.842], [7.174, 9.436, 20.651], [7.138, 4.194, 22.604], [1.888, 7.69, 22.601], [4.699, 0.586, 17.369], [1.924, 5.938, 20.645], [7.238, 8.336, 15.494], [2.634, 8.443, 14.582], [4.648, 5.939, 20.841], [0.512, 0.695, 21.134], [6.026, 0.719, 19.008], [5.105, 7.68, 15.554], [8.752, 4.478, 18.364], [2.114, 9.365, 18.569], [2.002, 2.262, 18.512], [9.58, 7.69, 22.654], [8.597, 9.363, 16.698], [0.515, 7.691, 21.129], [5.766, 7.689, 21.134], [3.179, 5.939, 22.23], [3.178, 2.441, 22.233], [4.328, 7.689, 22.658], [7.635, 6.138, 18.553], [3.18, 9.438, 22.232], [7.172, 2.44, 20.652], [7.135, 0.69, 22.604], [4.653, 7.526, 17.575], [8.075, 0.606, 13.509], [7.592, 2.556, 15.892], [6.729, 1.41, 12.716], [7.141, 6.42, 14.202], [5.728, 6.195, 13.45], [7.001, 0.858, 11.241], [3.756, 0.716, 13.893], [8.264, 1.286, 15.135], [6.133, 9.433, 17.004], [2.984, 2.706, 16.074], [2.106, 0.315, 13.532], [1.384, 0.491, 10.046], [4.263, 2.34, 13.181], [6.966, 4.141, 15.704], [6.035, 6.003, 17.304], [5.259, 1.638, 12.071], [3.224, 7.68, 18.959], [1.365, 2.802, 16.598]]}, "run_times": ["melt and quench of 2 cells with the learned potential PET-MAD, 64 runs (162 atoms): 2,275 to 5,627 s each on 4 vCPUs (AMD EPYC, Intel Xeon).", "r²SCAN relaxation, 128 runs (162 atoms): 109 to 960 s each on 16 vCPUs (AMD EPYC, Intel Xeon).", "HSE06 single point, 4 runs (162 atoms): 334 to 816 s each on 16 vCPUs (AMD EPYC, Intel Xeon)."]}